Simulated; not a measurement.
{"formula": "CaYGa3", "space_group": "Cmcm", "property": "relaxed structure and formation energy", "method": {"name": "r²SCAN", "program": "dft", "known_error": "On alloys and other crystals with few anions or none in our tests, it missed measured formation enthalpies by 0.05 eV per atom and volumes by 1.5% on average. Its competing phases and elements may have used any of our builds. Put on one zero, their energies agreed within 0.13 meV per atom in nine of ten, but about one magnetic run in fifty ended in another state."}, "notes": ["A learned potential took the relaxation's first steps, and DFT finished it. No distortion of lower symmetry was looked for, except any that an order of spins or orbitals brings, so the crystal may be unstable against one.", "The hull is built from a list of measured and predicted phases of these elements, in the same method. Most of those were relaxed by a learned potential and then loosely by DFT, which in a few left the potential's cell as it was.", "In our tests the cohesive energies of 22 transition metals missed by 0.4 eV per atom on average, and a compound carries its elements' errors in proportion.", "The states at the Fermi level are averaged over about 0.1 eV.", "A label such as Ga1 counts that element's sites, in the structure's order.", "The formation energy is relative to fcc Ca, hcp Y (ferromagnetic in r²SCAN, unlike the real metal; the moments lower that metal by about 40 meV per Y atom) and α-Ga.", "Our list of phases has no other structure of this formula, so none was compared."], "structure": {"cell": {"a": 4.205, "b": 25.966, "c": 4.185}, "sites": [["Ca", "4c", 0, 0.2034, 0.25], ["Y", "4c", 0, 0.9302, 0.25], ["Ga", "4c", 0, 0.3316, 0.25], ["Ga", "4c", 0, 0.5235, 0.25], ["Ga", "4c", 0, 0.6166, 0.25]], "relaxed_in": "r²SCAN", "before_relaxation": {"source": "a calculated one from the Alexandria database", "space_group": "Cmcm", "cell": {"a": 4.094, "b": 26.388, "c": 4.257}, "sites": [["Ca", "4c", 0, 0.2045, 0.25], ["Y", "4c", 0, 0.9309, 0.25], ["Ga", "4c", 0, 0.3307, 0.25], ["Ga", "4c", 0, 0.5232, 0.25], ["Ga", "4c", 0, 0.6161, 0.25]]}}, "values": {"formation_energy_eV_per_atom": -0.677, "energy_above_hull_meV_per_atom": 2, "cohesive_energy_eV_per_atom": 3.62, "band_gap_eV": 0.0, "states_at_fermi_level_per_eV_per_atom": 0.42, "unenhanced_sommerfeld_coefficient_mJ_per_K2_per_mol_of_atoms": 0.98, "density_g_per_cm3": 4.92, "volume_Å3_per_atom": 22.84, "magnetic_order": "none", "dimensions_of_bonding": 3, "is_polar": false, "nearest_neighbours_Å": {"Ga–Ga": 2.42, "Ca–Ga": 3.08, "Y–Ga": 3.2}, "neighbours": {"Ca": "7 Ga (2 at 3.08, 4 at 3.10 and 1 at 3.33 Å) and 4 Ca at 3.83 Å", "Y": "12 Ga (4 at 3.20, 6 at 3.21 and 2 at 3.31 Å)", "Ga1": "2 Ga at 2.49 Å (115° apart), 5 Ca (4 at 3.10 and 1 at 3.33 Å) and 2 Y at 3.31 Å", "Ga2": "3 Ga at 2.42 Å and 6 Y (4 at 3.20 and 2 at 3.21 Å)", "Ga3": "3 Ga (1 at 2.42 and 2 at 2.49 Å), 2 Ca at 3.08 Å and 4 Y at 3.21 Å"}, "lowest_mixture_of_other_formulas": [{"formula": "Ca2YGa4", "space_group": "Immm", "share_of_atoms": 0.7, "formation_energy_eV_per_atom": -0.638, "structure_is_from": "Alexandria"}, {"formula": "YGa2", "space_group": "P6/mmm", "share_of_atoms": 0.3, "formation_energy_eV_per_atom": -0.773, "structure_is_from": "the Materials Project"}], "energy_above_that_mixture_meV_per_atom": 2}, "notes_on_the_results": {"notes": ["The relaxed crystal is itself among the listed phases, one from Alexandria.", "No lower state came from starting with parallel or opposed spins."]}, "run_times": {"relaxation_and_ground_state": ["The learned potential PET-MAD, first guess at the structure, which DFT may not use (10 atoms): 12 s on 4 vCPUs (AMD EPYC).", "r²SCAN single point, 9 runs (10 atoms): from 11 s (144 k-points, light settings) to 31 s (384 k-points) on 4 vCPUs (AMD EPYC), summing to 2.9 min.", "r²SCAN single point, 4 runs (20 atoms, spin-polarised, light settings): from 18 s to 21 s (both of those: 100 k-points) on 16 vCPUs (AMD EPYC), summing to 79 s.", "r²SCAN relaxation, 2 runs (10 atoms): 11 s (243 k-points, 5 steps) and 15 s (384 k-points, 4 steps) on 16 vCPUs (AMD EPYC).", "r²SCAN single point with band energies (10 atoms, 196 k-points, bands at 179 k-points): 14 s on 16 vCPUs (AMD EPYC).", "Together these used 44 vCPU-minutes."]}}